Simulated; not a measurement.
{"fragment": "Ir", "formula": "Ir", "covered_by": "F*, 8 in the cell, or 5.1 a nm²", "face": "IrSi(011)", "about": "Part of a network of reactions for the thermal atomic layer deposition of IrSi on itself. The slab was cut from the crystal at rev-vdW-DF2's lattice (a = 5.556, b = 3.295, c = 6.265 Å), and is 7.4 Å thick, with its lowest 50% of atoms held and Si outermost. In rev-vdW-DF2 it had the lowest surface energy, by only 1 to 3%, of 38 endings of 9 low-index faces that aren't polar, each in its smallest cell, at chemical potentials midway between those of the film's equilibria with its two neighbouring solids. In rev-vdW-DF2's tests of this slab with Cl, CO and an adatom, a finer k-mesh than the energies' moved an energy of adsorption by up to 0.03 eV (1.6%), and more held layers by 0.07 eV (4.1%), where the percentages are of those energies' mean size.", "method": "Plane-wave PAW DFT in our DFT code. rev-vdW-DF2 made the structures and vibrations, from starts that learned potentials proposed, and r²SCAN+rVV10, optB88-vdW and RPBE are single points on those structures. optB88-vdW is close kin to rev-vdW-DF2, so their agreement shows little. RPBE has no dispersion, so it binds large fragments too weakly, to the slab and to each other. A star marks what is adsorbed. Energies are electronic, with no zero-point energy unless they say so. PET-MAD ran with D3 dispersion. The slab is Ir48Si48, with its lowest 48 atoms held, in a cell of 1.57 nm² by 22.5 Å, with a dipole correction. Its k-mesh is 2×2 shifted for structures and 2×2 shifted for energies, which are extrapolated from a Gaussian smearing of 0.2 eV. Each energy had a search for lower electronic states. rev-vdW-DF2's also tested for a magnet, and the other methods have spin only where it found one. In a bond or a structure the slab's atoms are marked (s) and the layer's (l), and z is from the slab's highest atom under the layer alone. Atoms count as bonded within 1.22 times the sum of their covalent radii plus 0.1 Å, and hollows of different stacking aren't told apart. Wavenumbers are with the slab held still, so by the reduced mass the stretch of a bond to one of its atoms is too low, by up to about half where that atom is much the lighter. The layer is held still too, so the stretch of a heavy atom's bond to one of its light atoms can be several times too low. The layer's copies are spectators, and whatever the equation names is added to them. Every structure has that same count, which stay whole on the slab but are arranged anew, and its energy is taken against the layer alone, as its own search arranged it, which needn't be the lowest way. What is added can squeeze the spectators into the rest of a small cell, which can cost more than on a wide face at this coverage. Only a metal atom that is added, bare or in a complex, may bond to spectators, and not if one of its ligands is their like. Any other bond to one counts as another species, and so as another step. Whether such a layer would form, or last at a process's temperature, isn't tested here.", "the_layer_alone_in_rev-vdW-DF2": {"copies_by_their_bonds": {"F to 1 Si": 8}}, "known_errors": ["Against 9 binding energies of H, O and small molecules on Ru, Rh and Ir, derived from measurements, the mean absolute error was 0.33 eV (29% of the mean size) in rev-vdW-DF2, 0.49 (43%) in r²SCAN+rVV10, 0.33 (29%) in optB88-vdW and 0.29 (25%) in RPBE. In rev-vdW-DF2, all of them were too strong. RPBE's error is mostly that of NH₃ and two alkanes, which it binds too weakly or not at all. In rev-vdW-DF2, 7 differences between them of over 0.2 eV (0.61 on average) were 25% off, and 100% had the right sign. So rev-vdW-DF2 missed our pass mark (0.2 eV and 25%, with differences under 50% off and 85% right in sign). Trends between faces are barely tested. No measured case had a halogen, a precursor or a large ligand, or was on Mo or a compound.", "That check is of clean faces. Among spectators only two values were checked, water's binding among O on Ru and CO's barrier to burning among O on Rh (with 0.44 of a layer, against the measured 0.5), and the mean absolute error was 0.18 eV (20% of the mean size) in rev-vdW-DF2, 0.33 (37%) in r²SCAN+rVV10, 0.18 (21%) in optB88-vdW and 0.27 (30%) in RPBE. These are too few for a pass.", "A lower arrangement may exist. A fragment that is no step's reactant has seldom had such a start.", "Of 161 random states and tops on covered faces, a search twice as long from another seed found one lower by over 0.1 eV for 29 (18%), by 1.12 eV at most, and only a higher one for 25. It found one for 1 of the 2 that had none.", "In 14 random cases with no spin in the narrower cells, VASP's r²SCAN+rVV10 gave the saddles' heights over their two ends within 0.008 eV of this program's on average (1.0% of their mean size), and 0.04 eV at worst."], "search": "The learned potential PET-MAD relaxed 64 starts, and then 32 changes to the lowest. Some were set aside, as a spectator rose out of contact with the slab (2 starts). Another learned potential relaxed the lowest again. DFT relaxed 1 of the proposed structures.", "reaction": "Ir(solid) → Ir*", "its_energy_eV": {"covered": {"rev-vdW-DF2": 1.28, "r²SCAN+rVV10": 1.44, "optB88-vdW": 1.13, "RPBE": 1.17, "range": "0.31 eV, 25% of their mean size (0.31 eV without RPBE)", "signs": "agree"}, "clean": {"rev-vdW-DF2": 1.2, "r²SCAN+rVV10": 1.33, "optB88-vdW": 1.1, "RPBE": 1.08}}, "rise_from_the_clean_face_eV": {"rev-vdW-DF2": 0.08, "r²SCAN+rVV10": 0.11, "optB88-vdW": 0.03, "RPBE": 0.09, "range": "0.08 eV, of values near zero (0.08 eV without RPBE)", "signs": "too near zero to tell"}, "in_rev-vdW-DF2": {"bonded": "Ir to 4 Ir and 2 Si", "bonded_on_the_clean_face": "Ir to 4 Ir and 2 Si", "bonds_to_the_slab_Å": {"Ir1–Si(s)": [2.29, 2.31], "Ir1–Ir(s)": [2.52, 2.61, 2.78, 2.94]}, "bader_charge_e": -0.86, "work_function_eV": {"the_layer_alone": 6.68, "with_it": 6.54}, "wavenumbers_cm-1": "129 142 153", "to_the_nearest_spectators_Å": ["Ir1–F(l) 3.34", "Ir1–F(l) 4.23", "Ir1–F(l) 4.49"], "structure_Å": "Ir1 0.00 0.00 0.39; Si(s) -0.30 0.23 -1.87; Ir(s) 1.80 1.40 -0.88; Ir(s) -2.57 -0.09 -1.03; Ir(s) -0.59 -2.12 -0.83; Ir(s) -0.86 2.40 -0.73; Si(s) 1.93 -1.26 0.50; F(l) 2.48 -1.57 1.98; F(l) -3.37 2.22 1.66; F(l) 0.30 -4.31 1.61"}, "notes_on_the_results": {"doubts": ["Ir*, with the layer, moves an atom of the slab by about 0.98 Å, so it doesn't simply lie on the face as that was cut."]}, "run_times": ["a search for a fragment's layers with the learned potential PET-MAD (120 atoms): 2,787 s on 16 vCPUs (AMD EPYC).", "anneals by molecular dynamics, and relaxations with a learned potential, and not DFT (104 atoms): 129 s on one shared H100.", "relaxations with a learned potential, and not DFT, 2 runs (104 to 105 atoms): 1 to 2 s each on one shared H100.", "rev-vdW-DF2 relaxation of a slab in our DFT code, 3 runs (104 to 105 atoms): 118 to 217 s each on 16 vCPUs (AMD EPYC, Intel Xeon).", "rev-vdW-DF2 single point on a slab in our DFT code, with a search for lower electronic states, 3 runs (104 to 105 atoms): 74 to 525 s each on 16 vCPUs (AMD EPYC, Intel Xeon).", "a search for a fragment's poses with the learned potential PET-MAD (97 atoms): 107 s on 16 vCPUs (Intel Xeon).", "a search for a fragment's poses among spectators with the learned potential PET-MAD (105 atoms): 349 s on 16 vCPUs (Intel Xeon).", "r²SCAN+rVV10 single point on a slab in our DFT code, with a search for lower electronic states, 2 runs (104 to 105 atoms): 162 to 170 s each on 16 vCPUs (AMD EPYC).", "optB88-vdW single point on a slab in our DFT code, with a search for lower electronic states, 2 runs (104 to 105 atoms): 47 to 65 s each on 16 vCPUs (AMD EPYC, Intel Xeon).", "RPBE single point on a slab in our DFT code, with a search for lower electronic states, 2 runs (104 to 105 atoms): 37 to 49 s each on 16 vCPUs (AMD EPYC).", "rev-vdW-DF2 force constants of an adsorbate by finite differences in our DFT code (105 atoms): 170 s on 16 vCPUs (Intel Xeon)."]}